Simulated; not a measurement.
{"formula": "Na2PaPuS4", "space_group": "P2/m", "property": "band gap", "method": {"name": "HSE06, without phonons or spin–orbit coupling", "program": "dft"}, "notes": ["HSE06 exaggerates a metal's splitting of the spins, and can make a half-metal of one that really has no such gap, or no moments.", "The calculation keeps the crystal's symmetry, so it could miss a gap that needs orbitals or charges to order, or atoms to pair.", "The remaining notes are on the crystal's structure and ground state.", "Few compounds of Pa have been made, so a missing competing phase is likelier than usual.", "A partly filled 5f shell has several states in r²SCAN, and a calculation can end in one that is up to 0.1 eV per atom above the lowest, with another gap and another ranking of the magnetic orders.", "The ground state's moments on protactinium and plutonium are the spins alone, without the orbital moments that spin–orbit coupling brings. The real moments on protactinium and plutonium, and their order, may be quite different, or they may vanish.", "r²SCAN puts the filled 5f levels of protactinium and plutonium too high and the empty ones too low, which can close a gap, and then makes its magnetic order unreliable.", "r²SCAN can give a metal moments that are too large, or that the real one lacks, and can choose the wrong order."], "caution": "Some of these results are doubtful; see the notes after them.", "structure": {"cell": {"a": 6.98, "b": 4.016, "c": 7.087, "beta": 109}, "sites": [["Na", "1a", 0, 0, 0], ["Na", "1e", 0.5, 0.5, 0], ["Pa", "1f", 0, 0.5, 0.5], ["Pu", "1g", 0.5, 0, 0.5], ["S", "2m", 0.2382, 0, 0.7339], ["S", "2n", 0.2468, 0.5, 0.2647]], "relaxed_in": "r²SCAN", "starting_structure": "a calculated one from the Alexandria database"}, "values": {"band_gap_eV": 0.0, "gap_of_one_spin_eV": 3.84}, "ground_state": {"method": "r²SCAN", "program": "dft", "energy_above_hull_meV_per_atom": 35, "band_gap_eV": 0.0, "band_gap_with_spin_orbit_eV": 0.0, "magnetic_order": "ferromagnetic", "kind_of_order_is_decided_in_this_method": false}, "notes_on_the_results": {"notes": ["It is a half-metal in HSE06: the minority spin has a gap of 3.84 eV, with the Fermi level about 3.7 eV above the gap's lower edge.", "In r²SCAN it is a half-metal too.", "The remaining notes are on the crystal's structure and ground state.", "The magnetic order is undecided, since the lowest states are too close to rank with confidence."], "on_the_method": {"known_error": "In our tests HSE06 and r²SCAN disagreed on which magnets are half-metals, as on Co₂MnSi and Co₂FeSi, and we have no test of one spin's gap against measurement."}}, "run_times": {"this_property": ["HSE06 single point with band energies, 2 runs (8 atoms, 80 k-points, bands at 8 k-points, spin-polarised): 34 to 35 min each on 16 vCPUs.", "PBEsol+U single point, 3 runs (8 atoms, 18 k-points, spin-polarised): 22 to 39 s each on 4 vCPUs (Intel Xeon), summing to 96 s.", "PBEsol+U search for the lowest filling of the orbitals (8 atoms, 18 k-points, spin-polarised, light settings): 77 s on 4 vCPUs (Intel Xeon).", "HSE06 single point with band energies, with its SCF unconverged, 4 runs (8 atoms, 80 k-points, bands at 8 k-points, spin-polarised): 2.3 to 4.2 min each on 16 vCPUs (Intel Xeon), summing to 12 min.", "Together these used 22 vCPU-hours."]}}